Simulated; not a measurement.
{"formula": "Ba3InSe4Br", "space_group": "I4/mcm", "property": "orbital make-up of the electronic states", "method": {"name": "r²SCAN+rVV10, with Löwdin's projections of the states", "program": "our DFT code", "known_error": "In our tests on 61 crystals, our DFT code and VASP agreed within 0.05 eV on a centre and 1 point on a share nine times in ten, but another choice of orbitals often changes a share by 10 to 60% of itself, and typically moves a centre by 0.1 eV, or by 0.3 for an early metal's d and 0.7 for a metal's p."}, "notes": ["Our DFT code projects the states on free atoms' orbitals, made orthogonal by Löwdin's method, and our own script averages over energy, so counts and shares are approximate.", "A shell's centre is the mean energy of the middle 80% of its filled states, over all its element's atoms, and its marks are the means around their 10% and 90% points. Its count includes its share of the bonds, so a formally empty shell has one too.", "Energies are from the valence-band top, and states are counted down to −17 eV. A shell may have gaps between its marks, so its centre is a mean and needn't be a level. Weight in a distant band can pull a mark far out, and the centre too.", "The shares of the highest filled and the lowest empty state are means over any states that are degenerate with them. Those within 0.3 eV can differ, since a flatter band nearby can outweigh that state.", "The rest of the states lies in shells that aren't named, such as most elements' outer s, or in no orbital, as between the atoms. Most metals' empty p shells aren't projected on, so their neighbours' counts and shares take in part of that weight.", "The empty d shell of Ba is projected on for the shares, and not for the counts.", "The d shell of Ba is wide enough to take in part of the neighbours' states, so its weight in the filled states can be too high.", "These states are calculated without spin–orbit coupling, which would split Ba 5p, Br 4p, In 5p and Se 4p.", "The remaining notes are on the crystal's structure and ground state.", "The gap in r²SCAN+rVV10 is typically 20 to 30% too narrow, by our tests."], "structure": {"cell": {"a": 8.663, "c": 14.992}, "sites": [["Ba", "4a", 0, 0, 0.25], ["Ba", "8h", 0.1506, 0.6506, 0], ["In", "4b", 0, 0.5, 0.25], ["Se", "16l", 0.1614, 0.6614, 0.3578], ["Br", "4c", 0, 0, 0]], "relaxed_in": "r²SCAN+rVV10", "starting_structure": "a calculated one from the Open Quantum Materials Database"}, "values": {"filled_shells": {"Ba 5p": {"electrons_per_atom": 6.0, "centre_eV": -12.46, "lower_mark_eV": -13.0, "upper_mark_eV": -11.5}, "In 5s": {"electrons_per_atom": 1.0, "centre_eV": -6.02, "lower_mark_eV": -12.2, "upper_mark_eV": -4.6}, "In 5p": {"electrons_per_atom": 1.7, "centre_eV": null, "lower_mark_eV": null, "upper_mark_eV": -1.9}, "Se 4p": {"electrons_per_atom": 5.1, "centre_eV": -1.3, "lower_mark_eV": -3.3, "upper_mark_eV": -0.4}, "Br 4p": {"electrons_per_atom": 5.8, "centre_eV": -2.81, "lower_mark_eV": -3.2, "upper_mark_eV": -1.4}}, "shares_within_0.3_eV_of_the_valence_band_top_percent": {"Se 4p": 89, "Ba 5d": 7, "Br 4p": 2, "the rest": 2}, "shares_within_0.3_eV_of_the_conduction_band_bottom_percent": {"Ba 5d": 53, "In 5s": 22, "Se 4p": 12, "the rest": 12}, "shares_of_the_highest_filled_state_percent": {"Se 4p": 94, "Ba 5d": 2, "Br 4p": 1, "the rest": 3}, "shares_of_the_lowest_empty_state_percent": {"Ba 5d": 58, "In 5s": 21, "Se 4p": 10, "the rest": 11}}, "ground_state": {"method": "r²SCAN+rVV10", "program": "our DFT code", "energy_above_hull_meV_per_atom": 0, "magnetic_order": "none"}, "notes_on_the_results": {"notes": ["Part of In 5p lies far down, among the s bands, which pull its lower mark down to −12.3 eV, and can pull its centre too, which comes out at −5.12 eV, so neither is given as a value.", "The highest energy at which Ba 5p holds most of the states is −11.94 eV, with no empty range between that and the next filled states."]}, "run_times": {"this_property": ["Our DFT code, r²SCAN+rVV10 single point with density of states, 2 runs (18 atoms, 4×4×4 k-mesh, 8×8×8 k-mesh for the density of states): 46 to 52 s each on 16 vCPUs (AMD EPYC).", "Of these, the runs added for the analysis of the shells (methods run: r²SCAN+rVV10) used 12 vCPU-minutes.", "Of these, the runs added for the analysis of the band edges (methods run: r²SCAN+rVV10) used 14 vCPU-minutes.", "A calculation may also rest on runs that weren't added for it."]}}